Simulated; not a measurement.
{"formula": "Sc2Ir2O7", "space_group": "Fd-3m", "property": "relaxed structure and formation energy", "method": {"name": "r²SCAN", "program": "Our DFT code, and our DFT code for spin–orbit coupling, in r²SCAN's locally collinear form", "known_error": "On oxides and halides in our tests, it missed measured formation enthalpies by 0.07 eV per atom and volumes by 1% on average. Its competing phases and elements may have used any of our builds. Put on one zero, their energies agreed within 0.13 meV per atom in nine of ten, but about one magnetic run in fifty ended in another state."}, "notes": ["A learned potential took the relaxation's first steps, and DFT finished it. No distortion of lower symmetry was looked for, except any that an order of spins or orbitals brings, so the crystal may be unstable against one.", "The values with spin–orbit coupling rest on a further run, with no atom moved and the spins started along c. All the others leave it out. In our tests on six compounds, our DFT code and VASP differed by 0.01 eV per atom on average in the coupling's effect on the formation energy.", "The hull is built from a list of measured and predicted phases of these elements, in the same method. Most of those were relaxed by a learned potential and then loosely by DFT, which in a few left the potential's cell as it was.", "In our tests the cohesive energies of 22 transition metals missed by 0.4 eV per atom on average, and a compound carries its elements' errors in proportion.", "The states at the Fermi level are averaged over about 0.1 eV.", "A label such as O1 counts that element's sites, in the structure's order.", "The formation energy is relative to hcp Sc (ferromagnetic in r²SCAN, unlike the real metal; the moments lower that metal by about 40 meV per Sc atom), fcc Ir and O₂ molecules.", "Our list of phases has no other structure of this formula, so none was compared.", "Without a U, r²SCAN can turn an insulating oxide or halide with moments into a metal.", "The magnetic orders were compared without spin–orbit coupling, which is strong on Ir, and can change which is lowest.", "r²SCAN can give a metal moments that are too large, or that the real one lacks, and can choose the wrong order."], "caution": "Some of these results are doubtful; see the notes after them.", "values": {"formation_energy_eV_per_atom": -2.184, "energy_above_hull_meV_per_atom": 87, "cohesive_energy_eV_per_atom": 6.02, "band_gap_eV": 0.0, "states_at_fermi_level_per_eV_per_atom": 0.23, "unenhanced_sommerfeld_coefficient_mJ_per_K2_per_mol_of_atoms": 0.55, "density_g_per_cm3": 8.14, "volume_Å3_per_atom": 10.88, "magnetic_order": "ferromagnetic", "kind_of_order_is_decided_in_this_method": true, "net_moment_μB_per_formula_unit": 2.0, "formation_energy_with_spin_orbit_eV_per_atom": -2.202, "band_gap_with_spin_orbit_eV": 0.0, "states_at_fermi_level_with_spin_orbit_per_eV_per_atom": 0.29, "dimensions_of_bonding": 3, "is_polar": false, "nearest_neighbours_Å": {"Ir–O": 1.98, "Sc–O": 2.13}, "neighbours": {"Sc": "8 O (2 at 2.13 and 6 at 2.31 Å) [ScO₈ cube]", "Ir": "6 O at 1.98 Å [IrO₆ octahedron, angles 78 to 102°]", "O1": "4 Sc at 2.13 Å", "O2": "2 Ir at 1.98 Å (123° apart) and 2 Sc at 2.31 Å"}, "shortest_distances_of_other_pairs_Å": {"Sc–Sc": 3.48, "Sc–Ir": 3.48, "Ir–Ir": 3.48}, "lowest_mixture_of_other_formulas": [{"formula": "IrO2", "space_group": "P4_2/mnm", "share_of_atoms": 0.545, "formation_energy_eV_per_atom": -0.949, "structure_is_from": "the Materials Project"}, {"formula": "Sc2O3", "space_group": "Ia-3", "share_of_atoms": 0.455, "formation_energy_eV_per_atom": -3.857, "structure_is_from": "the Materials Project"}], "energy_above_that_mixture_meV_per_atom": 87}, "structure": {"origin_choice": 2, "cell": {"a": 9.855}, "sites": [["Sc", "16c", 0, 0, 0], ["Ir", "16d", 0.5, 0.5, 0.5], ["O", "8a", 0.125, 0.125, 0.125], ["O", "48f", 0.4046, 0.125, 0.125]], "relaxed_in": "r²SCAN", "before_relaxation": {"source": "a calculated one from the Alexandria database", "space_group": "Fd-3m", "origin_choice": 2, "cell": {"a": 9.951}, "sites": [["Sc", "16c", 0, 0, 0], ["Ir", "16d", 0.5, 0.5, 0.5], ["O", "8a", 0.125, 0.125, 0.125], ["O", "48f", 0.4048, 0.125, 0.125]]}}, "notes_on_the_results": {"notes": ["Through its 8 O, Sc shares edges with 6 Sc and 6 Ir. Through its 6 O, Ir shares edges with 6 Sc, and corners with 6 Ir (Ir–O–Ir 123°).", "The relaxed crystal is itself among the listed phases, one built by analogy with a form of Y₂Ir₂O₇.", "The Ir ions lie on a symmetry axis and, by a rough count from the net moment, may have their d level partly filled, and no run started from a Jahn–Teller distortion that alternates from ion to ion. So r²SCAN could have missed a gap that needs such a distortion, or an order of the orbitals or charges.", "The run with the coupling was started afresh, and also from larger moments. The starts ended within 0.1 meV per atom of each other, and the first is given.", "With spin–orbit coupling, Ir's spin density can point many ways within each atom, and r²SCAN has no unique form for that. The run with it takes the locally collinear form, which follows the spin's direction at each point. The gap and Ir's spin can depend strongly on that choice, and on the code. The projected form, which is our DFT code's default and takes only the spin along one axis, tends to give narrower gaps, and the multicollinear form wider ones. None is known to be the most accurate. We haven't tested this form's energies or densities of states against another code."]}, "run_times": {"relaxation_and_ground_state": ["The learned potential PET-MAD, first guess at the structure, which DFT may not use (22 atoms): 21 s on 4 vCPUs (AMD EPYC).", "Our DFT code, r²SCAN single point, 8 runs: from 6 s (22 atoms, 5×5×5 k-mesh, light settings) to 3.9 min (44 atoms, 64 k-points, spin-polarised, light settings) on 4 vCPUs, summing to 8.6 min.", "Our DFT code, r²SCAN single point, 2 runs (spin-polarised): 17 s (22 atoms, 7×7×7 k-mesh) and 24 s (44 atoms, 64 k-points, light settings) on 16 vCPUs (Intel Xeon).", "Our DFT code, r²SCAN single point (44 atoms, 256 k-points, spin-polarised): 4 s on one H100 GPU.", "Our DFT code, r²SCAN relaxation (22 atoms, 6×6×6 k-mesh, spin-polarised, 5 steps): 22 s on 4 vCPUs (AMD EPYC 9R45).", "Our DFT code, r²SCAN relaxation, 2 runs (44 atoms, spin-polarised): 40 s (96 k-points, 6 steps) and 44 s (108 k-points, 5 steps) on 16 vCPUs.", "Our DFT code, r²SCAN single point (22 atoms, 5×5×5 k-mesh, spin-polarised, light settings): 25 s on 16 vCPUs (Intel Xeon).", "Our DFT code, r²SCAN single point with band energies (22 atoms, 8×8×8 k-mesh, bands at 45 k-points, spin-polarised): 3 s on one H100 GPU.", "Our DFT code, r²SCAN single point with band energies (22 atoms, 8×8×8 k-mesh, bands at 6 k-points, spin-polarised): 25 s on 4 vCPUs (Intel Xeon 6975P-C).", "Our DFT code, r²SCAN single point (22 atoms, 5×5×5 k-mesh, with the density of states on a finer mesh, spin-polarised): 2.7 min on 4 vCPUs (Intel Xeon).", "Our DFT code, r²SCAN+SOC single point, 2 runs (22 atoms, 5×5×5 k-mesh, with the density of states on a finer mesh): 26 to 34 min each on 4 vCPUs (Intel Xeon).", "Together these used 5.5 vCPU-hours and 7 s of an H100."]}}